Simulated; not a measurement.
{"title": "Selective deposition: binding and first reactions of SiMe₃(NMe₂) [(dimethylamino)trimethylsilane] on TiN(111), with a full layer of NH in the places of the next N", "notation": "A star marks what is bound to the surface. Me is methyl and NMe₂ is dimethylamido.", "series": [{"series": "Selective deposition: SiMe₃(NMe₂) [(dimethylamino)trimethylsilane] on each surface", "what_changes": "the surface"}, {"series": "Selective deposition: each inhibitor on TiN(111), with a full layer of NH in the places of the next N", "what_changes": "the inhibitor"}], "method": {"slab": "The slab was cut from the bulk crystal, with 7 atomic layers, of which 4 are Ti. The lowest 3 are held at the bulk's places. A held layer of O covers its back. For this record DFT relaxed all but the 48 held atoms of the slab's 120 (Ti₄₈N₄₈H₁₂O₁₂), in a periodic cell of 10.35 by 10.35 Å at 120° (0.93 nm²) that is 30 Å high.", "dft": "Plane-wave PAW DFT, with a cutoff of 540 eV (around which the plane waves fade out), a 3×3 mesh of k-points shifted from Γ by 0.5 and 0.5 of a step, Gaussian smearing of 0.2 eV and a dipole correction. Each gas is one molecule in a box, at the same cutoff. Structures were converged on r²SCAN+rVV10's own forces, to 0.03 eV/Å unless a doubt says otherwise, by our optimiser, in which a learned potential only chooses the next point. Each energy is then a single point with a search for lower electronic states, magnetic ones included. The values in optB88-vdW, rev-vdW-DF2 and RPBE are such single points on r²SCAN+rVV10's structures, and not those methods' own minima or saddles. RPBE has no dispersion term, so can put a state that dispersion binds, as it does a large adsorbed molecule, far too high.", "search_for_poses": "Poses of the whole molecule were proposed by the learned potential PET-MAD-S 1.6.0 and another learned potential, from 240 starts and by brief heating. DFT relaxed 6 of the lowest. The bound state is the lowest that stayed whole, of those and of the reactions' own starts, and a lower one may exist.", "search_for_reactions": "The sorts of reaction were chosen by rule, from the molecule's groups and the face's sites. Each was searched with the potential PET-MAD (PET-MAD-S 1.6, learned from r²SCAN without spin), with D3(BJ) added, from many docked starts at a few sites of each kind and from the lowest poses, by climbing from half-made bonds and by driving them. DFT followed the likeliest paths of the likeliest sorts, going by their tops and by how firmly their products are held. A product is its own path's, and a lower one may lie at another site. A saddle has a negative curvature in DFT, and was followed down on both sides. No barrier was searched for between the gas, the bound state and a path's own start. A lower path, or another reaction altogether, may exist.", "warnings": "The optimiser's points go through the program's interface for dynamics, which can warn of a trajectory's energy whenever the search jumps to an unrelated structure. A real change of electronic state at a given structure shows against its single point, and is then listed as a doubt.", "states": "All of these are r²SCAN+rVV10's, unless a key names another method. An atom's number is its place in the cell, and a bonded neighbour is any atom within about 1.3 times the sum of the covalent radii, which at a saddle can be a mere contact. Energies count from the surface before the step, with any arriving gas far away. An imaginary wavenumber is from DFT's curvature along a direction that the optimiser's model gave, so its size is a lower limit. Where a molecule has no bound empty level, its LUMO is a state of its box. The dipole is the whole cell's, and is positive where its positive end is on top. Lists of vibrations hold the other atoms still, and so can give a smaller imaginary one. Positions are those of the molecule and the atoms that hold it, with the vacuum along +z."}, "known_errors": ["This method's transition states missed our check against measurements: r²SCAN+rVV10 put 18 of 19, mostly of small molecules on silicon and metals, lower against the gas than experiments do, and was off by 0.38 eV on average (76% of their mean size, or 3.7 decades in a rate at 250 °C), and rev-vdW-DF2 by 0.30 eV (59%). A second check judged r²SCAN+rVV10's mean errors by pass marks that we fixed beforehand. Its measurements are mostly of small molecules, and its desorptions mostly of weakly bound ones, near 200 K. The 55 free-energy barriers to desorption from metals were 22% off, mostly too high, which passes, but is no better than guessing one value for all (rev-vdW-DF2 was 30% off, mostly too low, and misses). Without Au and Ag r²SCAN+rVV10's error is 32%, which would miss. The 31 on bare oxides and graphite were 18% off, which passes (rev-vdW-DF2 was 29% off, and misses). The 20 prefactors of desorption were 1.5 decades off, mostly too high, which only just passes, but is no better than guessing one value for all. The 16 free-energy barriers to a first reaction on metals were 26% off, mostly too low, which misses (rev-vdW-DF2 was 26% off, mostly too low, and misses). The 14 free-energy barriers to a layer's decomposition on metals were 51% off, mostly too high, which misses, and is no better than guessing one value for all (rev-vdW-DF2 was 50% off, and misses). The worst was four times too high, in a perfect layer that left its fragments no free site, and 3 more layers gave no value. The 10 chances that a precursor reacts at a collision were 4.2 decades off, too high in 8, which misses, and is no better than guessing one value for all (rev-vdW-DF2 was 4.0 decades off, too high in 8, and misses). About half of those references are our estimates from the dose that saturates a face, whereas the calculation is for its best site. The 12 chances that H₂ or CH₄ reacts at a collision with a metal were 1.6 decades off, too high in 12, which passes (rev-vdW-DF2 was 1.0 decades off, too high in 10, and passes). The 43 full layers' densities were 27% off, which misses. On metals the outcome was right for 42 of 43 molecules that react on heating, and 18 of 27 that leave whole, which misses. Another 5 of its slowest cases hadn't ended. No rate was checked for a precursor of Mo, Ru or Hf, on a native oxide, or for any precursor on a layer.", "In r²SCAN+rVV10, 39 bound states moved by 0.02 eV on average (1% of the binding), and by 0.2 eV at most. The tops of 34 fastest reactions moved by 0.11 eV (11% of the barrier): four were lower by 0.1 to 0.5 eV, and three were higher, the worst by 0.8 and 1.2 eV. Once a slower reaction's top fell by 0.5 eV, which made it the fastest. Both searches share their potentials and their rules for sites, so they can miss the same path.", "Outside the rates, energies are electronic ones, extrapolated to no smearing, with no zero-point, thermal or entropy terms and no spin–orbit coupling. They hold for this slab and coverage, and the slab's size wasn't varied for this case.", "The face is one ideal slab, without steps, defects or impurities other than any that its description names, and it carries one such molecule in each cell.", "These are calculated steps on ideal slabs, and no forecast of whether or where a film grows, even where the methods agree. A rule that we built on such steps called 22 of 50 published cases of selective deposition rightly (44%), where always saying “no selectivity” gets 25."], "doubts": ["The full, ordered layer is an idealised ending."], "binding": {"value": {"quantity": "adsorption energy, which is negative where it binds. With its sign turned it's the barrier to desorption, if none lies in the way of adsorption", "eV": {"r²SCAN+rVV10": -0.66, "optB88-vdW": -0.78, "rev-vdW-DF2": -0.58, "RPBE": 0.38}, "agreement": "The slab's 3 methods with dispersion agree on the sign, and span 0.20 eV, or 30% of r²SCAN+rVV10's value. RPBE, without dispersion, has the opposite sign to r²SCAN+rVV10."}, "relaxed_poses_above_the_lowest_in_r²SCAN+rVV10_eV": "0.00, 0.00, 0.02, 0.02, 0.02, 0.03. These are the relaxations' own energies, before any search for a lower magnetic state.", "held_by": "1 hydrogen bond between its N and the face's H", "shortest_distances_Å": {"its N to the face's H": 2.19}, "states": {"the surface alone": {"bonded_neighbours_Å": {"H96": "N95 1.01", "H102": "N101 1.01"}, "bader_charges_e": {"H96": 0.35, "H102": 0.35}, "work_function_eV": 2.49, "dipole_e_Å": 1.76}, "the free molecule": {"bonded_neighbours_Å": {"Si121": "N135 1.73, C122 1.87, C126 1.87, C130 1.88", "H128": "C126 1.09", "N135": "C134 1.45, C136 1.45, Si121 1.73"}, "bader_charges_e": {"Si121": 3.02, "H128": -0.01, "N135": -1.51}, "homo_lumo_gap_eV": {"r²SCAN+rVV10": 4.76}}, "the bound molecule": {"bonded_neighbours_Å": {"H96": "N95 1.02", "H102": "N101 1.01", "Si121": "N135 1.74, C126 1.87, C130 1.87, C122 1.88", "H128": "C126 1.09", "N135": "C136 1.45, C134 1.45, Si121 1.74"}, "bader_charges_e": {"H96": 0.4, "H102": 0.35, "Si121": 3.01, "H128": 0.03, "N135": -1.5, "sum over the atoms from the gas": 0.01}, "work_function_eV": 2.36, "dipole_e_Å": 1.82}}, "vibrations": {"method": "r²SCAN+rVV10, harmonic, with imaginary wavenumbers written as negative", "moving_atoms": "C5H16NSi", "zero_point_energy_less_the_reactants_eV": 0.04, "wavenumbers_per_cm": [3286, 3095, 3095, 3092, 3090, 3087, 3085, 3081, 3079, 3011, 3008, 3007, 3004, 2999, 2923, 2919, 1508, 1489, 1482, 1472, 1471, 1459, 1455, 1452, 1451, 1446, 1440, 1428, 1291, 1274, 1268, 1264, 1176, 1164, 1117, 1083, 988, 862, 853, 848, 768, 747, 699, 694, 687, 679, 675, 669, 587, 387, 331, 330, 251, 249, 243, 211, 211, 198, 194, 184, 149, 137, 79, 72, 70, 61, 46, 22, 20]}, "positions_Å": "N95 2.59 22.40 15.36; H96 2.71 22.32 16.37; N101 5.17 20.91 15.35; H102 5.18 20.91 16.36; Si121 4.20 21.41 19.29; C122 4.08 21.44 21.16; H123 3.17 20.93 21.51; H124 4.93 20.93 21.62; H125 4.05 22.46 21.54; C126 4.22 19.63 18.72; H127 5.13 19.14 19.10; H128 4.23 19.54 17.63; H129 3.37 19.06 19.10; C130 5.77 22.28 18.78; H131 5.85 22.40 17.69; H132 6.64 21.70 19.11; H133 5.86 23.27 19.23; C134 1.53 21.61 18.66; N135 2.84 22.22 18.55; C136 2.76 23.67 18.64; H137 1.58 20.54 18.50; H138 0.87 22.03 17.89; H139 1.05 21.80 19.64; H140 3.73 24.13 18.46; H141 2.39 24.01 19.62; H142 2.07 24.04 17.87"}, "reactions": [{"sort": "exchange of its NMe₂ with the face's N–H", "equation": "N–H* + SiMe₃(NMe₂) → N–SiMe₃* + HNMe₂", "reacting_bonds": {"where_the_path's_search_began": "at an NH bonded to three Ti, with that group's own hydrogen", "bonds_to_form": ["H102–N135", "Si121–N101"], "bonds_to_break": ["N101–H102"], "bonds_free_to_break_or_stay": ["Si121–N135"]}, "outcome": "One saddle was found on the path.", "values": [{"quantity": "barrier, from the bound molecule to the highest saddle", "eV": {"r²SCAN+rVV10": 2.52, "optB88-vdW": 2.52, "rev-vdW-DF2": 2.47, "RPBE": 3.26}, "agreement": "The slab's 3 methods with dispersion span 0.05 eV, or 2% of r²SCAN+rVV10's value."}, {"quantity": "energy of the highest saddle, from the reactants apart", "eV": {"r²SCAN+rVV10": 1.86, "optB88-vdW": 1.74, "rev-vdW-DF2": 1.89, "RPBE": 3.63}, "agreement": "The slab's 3 methods with dispersion agree on the sign, and span 0.15 eV, or 8% of r²SCAN+rVV10's value. RPBE, without dispersion, has the same sign as r²SCAN+rVV10."}, {"quantity": "reaction energy with all the products on the surface, from the reactants apart", "eV": {"r²SCAN+rVV10": -0.83, "optB88-vdW": -0.91, "rev-vdW-DF2": -0.69, "RPBE": 0.73}, "agreement": "The slab's 3 methods with dispersion agree on the sign, and span 0.22 eV, or 27% of r²SCAN+rVV10's value. RPBE, without dispersion, has the opposite sign to r²SCAN+rVV10."}, {"quantity": "reaction energy with the by-product in the gas, from the reactants apart", "eV": {"r²SCAN+rVV10": -0.36, "optB88-vdW": -0.37, "rev-vdW-DF2": -0.27, "RPBE": 0.48}, "agreement": "The slab's 3 methods with dispersion agree on the sign, and span 0.10 eV, or 28% of r²SCAN+rVV10's value. RPBE, without dispersion, has the opposite sign to r²SCAN+rVV10."}, {"quantity": "desorption energy of the by-product, which includes the surface's relaxation afterwards, with no barrier searched for", "eV": {"r²SCAN+rVV10": 0.47, "optB88-vdW": 0.54, "rev-vdW-DF2": 0.42, "RPBE": -0.26}, "agreement": "The slab's 3 methods with dispersion agree on the sign, and span 0.12 eV, or 26% of r²SCAN+rVV10's value. RPBE, without dispersion, has the opposite sign to r²SCAN+rVV10."}], "states": [{"state": "the path's start", "is": "a minimum", "energy_eV": -0.64, "lengths_Å": {"H102–N135": 2.68, "Si121–N101": 4.25, "N101–H102": 1.02, "Si121–N135": 1.74}, "bonded_neighbours_Å": {"N101": "H102 1.02, Ti80 2.02, Ti84 2.03, Ti81 2.04", "H102": "N101 1.02", "Si121": "N135 1.74, C126 1.87, C130 1.87, C122 1.88", "N135": "C134 1.45, C136 1.45, Si121 1.74"}, "bader_charges_e": {"N101": -1.46, "H102": 0.37, "Si121": 3.01, "N135": -1.49, "sum over the atoms from the gas": 0.0}, "work_function_eV": 2.41, "dipole_e_Å": 1.8}, {"state": "the saddle", "is": "a saddle", "energy_eV": 1.86, "lengths_Å": {"H102–N135": 1.04, "Si121–N101": 2.26, "N101–H102": 2.29, "Si121–N135": 2.01}, "angles_deg": {"N101–H102–N135": 108, "Si121–N135–H102": 104, "H102–N101–Si121": 66, "N135–Si121–N101": 81}, "imaginary_wavenumber_per_cm": 133, "bonded_neighbours_Å": {"N101": "Ti84 2.04, Ti80 2.05, Ti81 2.09, Si121 2.26", "H102": "N135 1.04", "Si121": "C130 1.89, C126 1.92, C122 1.97, N135 2.01, N101 2.26", "N135": "H102 1.04, C136 1.48, C134 1.48, Si121 2.01"}, "bader_charges_e": {"N101": -1.62, "H102": 0.47, "Si121": 2.84, "N135": -1.25}, "work_function_eV": 2.56, "dipole_e_Å": 1.72}, {"state": "the path's end", "is": "a minimum", "energy_eV": -0.83, "lengths_Å": {"H102–N135": 1.02, "Si121–N101": 1.74, "N101–H102": 5.03, "Si121–N135": 4.56}, "bonded_neighbours_Å": {"N101": "Si121 1.74, Ti81 2.08, Ti84 2.08, Ti80 2.08", "H102": "N135 1.02", "Si121": "N101 1.74, C122 1.89, C130 1.89, C126 1.89", "N135": "H102 1.02, C136 1.45, C134 1.45"}, "bader_charges_e": {"N101": -1.92, "H102": 0.38, "Si121": 2.99, "N135": -1.06}, "work_function_eV": 2.9, "dipole_e_Å": 1.54}, {"state": "the surface after the step", "is": "a minimum", "lengths_Å": {"Si121–N101": 1.74}, "bonded_neighbours_Å": {"N101": "Si121 1.74, Ti80 2.08, Ti84 2.08, Ti81 2.08", "Si121": "N101 1.74, C126 1.89, C130 1.89, C122 1.89"}, "bader_charges_e": {"N101": -1.92, "Si121": 3.0}, "work_function_eV": 2.9, "dipole_e_Å": 1.55}, {"state": "the leaving gas", "is": "a molecule of C₂H₇N", "lengths_Å": {"H102–N135": 1.01}, "bonded_neighbours_Å": {"H102": "N135 1.01", "N135": "H102 1.01, C134 1.45, C136 1.45"}, "bader_charges_e": {"H102": 0.34, "N135": -1.03}, "homo_lumo_gap_eV": {"r²SCAN+rVV10": 5.15}}], "vibrations_at_its_top": {"method": "r²SCAN+rVV10, harmonic, with imaginary wavenumbers written as negative", "moving_atoms": "C5H17N3Si", "zero_point_energy_less_the_reactants_eV": 0.2, "wavenumbers_per_cm": [3537, 3201, 3174, 3158, 3132, 3115, 3114, 3107, 3084, 3081, 3072, 3052, 3018, 3011, 3006, 3001, 2991, 1512, 1509, 1505, 1498, 1491, 1479, 1475, 1461, 1458, 1449, 1441, 1432, 1416, 1316, 1267, 1252, 1236, 1229, 1123, 1110, 1061, 1027, 906, 877, 839, 821, 775, 751, 736, 712, 683, 625, 561, 551, 546, 518, 482, 467, 446, 441, 428, 421, 411, 405, 396, 347, 300, 298, 286, 262, 245, 233, 218, 197, 167, 163, 120, 83, 66, 64, -135]}, "positions_Å": {"the saddle": "Ti80 6.02 1.52 14.40; Ti81 3.48 2.97 14.40; Ti84 6.01 4.43 14.43; N101 5.19 2.96 15.59; H102 3.81 4.41 16.72; Si121 5.39 2.88 17.84; C122 4.81 2.58 19.70; H123 4.07 1.79 19.81; H124 5.69 2.23 20.25; H125 4.44 3.45 20.25; C126 6.07 1.08 17.89; H127 6.80 1.13 18.71; H128 6.55 0.67 17.02; H129 5.29 0.40 18.23; C130 6.83 4.05 18.18; H131 6.81 4.97 17.60; H132 7.78 3.54 17.99; H133 6.83 4.32 19.24; C134 2.56 3.62 18.11; N135 3.88 4.19 17.73; C136 4.06 5.45 18.47; H137 2.31 2.82 17.42; H138 1.79 4.39 18.05; H139 2.60 3.25 19.13; H140 5.06 5.85 18.31; H141 3.91 5.29 19.53; H142 3.33 6.18 18.11", "the surface after the step": "Ti80 6.04 1.50 14.32; Ti81 3.46 2.99 14.32; Ti84 6.03 4.48 14.32; N101 5.17 2.99 15.50; Si121 5.17 2.99 17.23; C122 3.77 3.93 18.08; H123 2.79 3.48 17.92; H124 3.97 3.88 19.16; H125 3.72 4.99 17.81; C126 5.06 1.30 18.08; H127 5.00 1.50 19.16; H128 5.94 0.68 17.92; H129 4.17 0.73 17.81; C130 6.69 3.73 18.08; H131 6.79 4.80 17.92; H132 7.63 3.25 17.81; H133 6.55 3.58 19.16"}}], "rates": {"about": "Rates are by transition-state theory, from each named method's energies on r²SCAN+rVV10's structures, with a value for each temperature. The spread is the range of the methods' logarithms. rev-vdW-DF2 and optB88-vdW are close kin, so their agreement shows little. Gases are ideal, with their translation, rigid rotation, symmetry number and spin. Calculated vibrations are r²SCAN+rVV10's harmonic ones, of the whole molecule and of the surface's light atoms that it engages. A small imaginary one counts as real, and any under 50 cm⁻¹ is raised to that. Every site is taken to cover 0.2 nm², to match the calculated one, to ignore its neighbours and to trap each molecule that strikes it while it's empty. Desorption follows from that by detailed balance. “At once” marks a constant over kT/h, about 10¹³ s⁻¹, where this theory fails and no spread is given. A reaction's rate is how fast an unreacted site is converted for good, if that were its only reaction. A product can fall back until its by-product leaves, or until a further step uses it up, which is assumed to take a second. Only the time that a site spends unreacted is counted, so a rate can exceed that step's. The rate includes the wait for a molecule, so it can't exceed the collisions, and methods that all reach that limit may still differ on the barrier. Tunnelling, other conformers and a weakly bound molecule's free gliding are left out, so the spread isn't the whole error. These are single steps on an ideal face, and not rates of growth.", "celsius": [150, 250, 350, 450], "gas_pressure_Pa": 10, "log10_collisions_with_a_site_per_second": [4.4, 4.3, 4.3, 4.3], "the_whole_molecule": {"vibrations": "calculated", "entropy_of_adsorption_J_per_mol_K_at_250_C_and_1_bar": -181, "desorption": {"log10_prefactor_per_second_at_250_C": 17.6, "arrhenius_activation_energy_eV_at_250_C": {"r²SCAN+rVV10": 0.55, "rev-vdW-DF2": 0.47, "optB88-vdW": 0.67}, "log10_rate_constant_per_second": {"r²SCAN+rVV10": [11.0, 12.3, 13.1, "at once"], "rev-vdW-DF2": [11.9, 13.0, "at once", "at once"], "optB88-vdW": [9.6, 11.1, 12.1, 12.9], "spread": [2.3, 1.9, null, null]}}, "log10_share_of_sites_taken_if_it_did_not_react": {"r²SCAN+rVV10": [-6.6, -7.9, -8.8, -9.4], "rev-vdW-DF2": [-7.5, -8.7, -9.4, -10.0], "optB88-vdW": [-5.2, -6.8, -7.8, -8.6], "spread": [2.3, 1.9, 1.6, 1.4]}}, "reactions": [{"equation": "N–H* + SiMe₃(NMe₂) → N–SiMe₃* + HNMe₂", "vibrations": "calculated", "over_its_transition_state_from_the_bound_molecule": {"log10_prefactor_per_second_at_250_C": 9.2, "arrhenius_activation_energy_eV_at_250_C": {"r²SCAN+rVV10": 2.6, "rev-vdW-DF2": 2.56, "optB88-vdW": 2.61}, "log10_rate_constant_per_second": {"r²SCAN+rVV10": [-21.8, -15.9, -11.8, -8.9], "rev-vdW-DF2": [-21.3, -15.4, -11.5, -8.6], "optB88-vdW": [-21.8, -15.9, -11.9, -9.0], "spread": [0.5, 0.5, 0.4, 0.4]}}, "log10_reverse_rate_constant_per_second": {"r²SCAN+rVV10": [-22.4, -16.1, -11.9, -8.9], "rev-vdW-DF2": [-21.1, -15.1, -11.1, -8.1], "optB88-vdW": [-21.9, -15.8, -11.6, -8.6], "spread": [1.3, 1.0, 0.8, 0.8]}, "desorption_of_its_by_product": {"log10_prefactor_per_second_at_250_C": 15.9, "arrhenius_activation_energy_eV_at_250_C": {"r²SCAN+rVV10": 0.36, "rev-vdW-DF2": 0.31, "optB88-vdW": 0.43}, "log10_rate_constant_per_second": {"r²SCAN+rVV10": [11.6, 12.4, 13.0, "at once"], "rev-vdW-DF2": [12.2, 12.9, "at once", "at once"], "optB88-vdW": [10.7, 11.7, 12.4, 12.8], "spread": [1.5, 1.2, null, null]}}, "log10_chance_that_a_colliding_molecule_reacts_before_it_leaves": {"r²SCAN+rVV10": [-32.8, -28.1, -24.9, -22.6], "rev-vdW-DF2": [-33.2, -28.5, -25.2, -22.9], "optB88-vdW": [-31.4, -27.0, -24.0, -21.8], "spread": [1.8, 1.5, 1.2, 1.1]}, "log10_rate_per_site_per_second": {"r²SCAN+rVV10": [-28.4, -23.8, -20.7, -18.4], "rev-vdW-DF2": [-28.8, -24.1, -20.9, -18.6], "optB88-vdW": [-27.0, -22.7, -19.7, -17.6], "spread": [1.8, 1.4, 1.2, 1.0]}}]}, "run_times": ["placing of the adsorbate's starts, by geometry alone: 7 s on 4 vCPUs (AMD EPYC).", "relaxations with a learned potential, and not DFT, 2 runs (142 atoms): 4 to 35 s each on one shared H100.", "anneals by molecular dynamics, and relaxations with a learned potential, and not DFT, 2 runs (132 to 142 atoms): 40 to 65 s each on one shared H100.", "search for poses with the learned potential PET-MAD-S 1.6.0 and D3 (142 atoms): 1,423 s on 16 vCPUs (Intel Xeon).", "r²SCAN+rVV10 relaxation, with the learned potential PET-MAD choosing the steps, 11 runs (120 to 142 atoms): 131 to 703 s each on 16 vCPUs (AMD EPYC, Intel Xeon).", "r²SCAN+rVV10 single point, with a search for lower electronic states, 9 runs (120 to 142 atoms): 728 to 2,553 s each on 16 vCPUs (AMD EPYC, Intel Xeon).", "r²SCAN+rVV10 relaxation of a molecule in the DFT code, with the learned potential PET-MAD choosing the steps, 2 runs (10 to 22 atoms): 18 to 37 s each on 8 vCPUs (AMD EPYC).", "r²SCAN+rVV10 single point of a molecule in the DFT code, with a search for lower electronic states, 2 runs (10 to 22 atoms): 17 to 38 s each on 8 vCPUs (AMD EPYC).", "search for the step's paths with the learned potential PET-MAD and D3(BJ) (142 atoms): 5,092 s on 16 vCPUs (Intel Xeon).", "r²SCAN+rVV10 search for saddles and their ends in the DFT code, with the learned potential PET-MAD choosing the steps (142 atoms): 14,068 s on 32 vCPUs (AMD EPYC).", "rev-vdW-DF2 single point of a molecule in the DFT code, with a search for lower electronic states, 2 runs (10 to 22 atoms): 20 to 22 s each on 8 vCPUs (AMD EPYC).", "optB88-vdW single point of a molecule in the DFT code, with a search for lower electronic states, 2 runs (10 to 22 atoms): 20 to 22 s each on 8 vCPUs (AMD EPYC).", "RPBE single point of a molecule in the DFT code, with a search for lower electronic states, 2 runs (10 to 22 atoms): 12 to 19 s each on 8 vCPUs (AMD EPYC).", "rev-vdW-DF2 single point, with a search for lower electronic states, 2 runs (120 to 142 atoms): 363 to 415 s each on 16 vCPUs (AMD EPYC).", "optB88-vdW single point, with a search for lower electronic states, 2 runs (120 to 142 atoms): 296 to 747 s each on 16 vCPUs (AMD EPYC, Intel Xeon).", "RPBE single point, with a search for lower electronic states, 2 runs (120 to 142 atoms): 354 to 544 s each on 16 vCPUs (AMD EPYC).", "rev-vdW-DF2 single points on 4 structures in the DFT code, with a search for lower electronic states (142 atoms): 4,199 s on 16 vCPUs (Intel Xeon).", "optB88-vdW single points on 4 structures in the DFT code, with a search for lower electronic states (142 atoms): 4,331 s on 16 vCPUs (Intel Xeon).", "RPBE single points on 4 structures in the DFT code, with a search for lower electronic states (142 atoms): 2,025 s on 16 vCPUs (Intel Xeon).", "r²SCAN+rVV10 force constants by finite differences in the DFT code, 10 runs (120 to 142 atoms): 315 to 13,397 s each on 16 vCPUs (AMD EPYC, Intel Xeon).", "r²SCAN+rVV10 force constants by finite differences in the DFT code, 2 runs (10 to 22 atoms): 336 to 930 s each on 8 vCPUs (AMD EPYC, Intel Xeon)."]}